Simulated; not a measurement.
{"formula": "Sc2Mg5Al", "space_group": "Amm2", "property": "electric field gradients and quadrupole couplings", "method": {"name": "r²SCAN", "program": "dft", "known_error": "In our tests on 74 crystals, 83 quadrupole couplings of various elements lay typically 10% from the measured ones, and within 25% four times in five, though small ones can be far off."}, "notes": ["The gradients are for atoms at rest. Vzz is the tensor's principal value of largest size. A coupling is the size of eQVzz/h, for the isotope's tabulated quadrupole moment Q (Stone, IAEA, INDC(NDS)-0833, 2021). A site's number counts its element's sites in the structure's order."], "caution": "Some of these results are doubtful; see the notes after them.", "structure": {"cell": {"a": 4.98, "b": 6.197, "c": 11.179}, "sites": [["Sc", "2a", 0, 0, 0], ["Sc", "2b", 0.5, 0, 0.3512], ["Mg", "2a", 0, 0, 0.5107], ["Mg", "4d", 0, 0.2497, 0.7572], ["Mg", "4e", 0.5, 0.2499, 0.5986], ["Al", "2b", 0.5, 0, 0.8505]], "relaxed_in": "r²SCAN", "starting_structure": "a calculated one from the Open Quantum Materials Database"}, "values": {"sites": {"Sc1": {"Vzz_1e21_V_per_m2": -0.56, "asymmetry": 0.55, "isotope": "45Sc", "quadrupole_coupling_size_MHz": 2.95, "highest_NQR_line_MHz": 0.613}, "Sc2": {"Vzz_1e21_V_per_m2": 1.25, "asymmetry": 0.78, "isotope": "45Sc", "quadrupole_coupling_size_MHz": 6.67, "highest_NQR_line_MHz": 1.34}, "Mg1": {"Vzz_1e21_V_per_m2": 0.75, "asymmetry": 0.06, "isotope": "25Mg", "quadrupole_coupling_size_MHz": 3.63, "highest_NQR_line_MHz": 1.09}, "Mg2": {"Vzz_1e21_V_per_m2": -0.67, "asymmetry": 0.88, "isotope": "25Mg", "quadrupole_coupling_size_MHz": 3.24, "highest_NQR_line_MHz": 0.872}, "Mg3": {"Vzz_1e21_V_per_m2": 0.9, "asymmetry": 0.27, "isotope": "25Mg", "quadrupole_coupling_size_MHz": 4.32, "highest_NQR_line_MHz": 1.28}, "Al": {"Vzz_1e21_V_per_m2": 1.34, "asymmetry": 0.26, "Vzz_axis": "along c", "isotope": "27Al", "quadrupole_coupling_size_MHz": 4.73, "highest_NQR_line_MHz": 1.4}}}, "ground_state": {"method": "r²SCAN", "program": "dft", "energy_above_hull_meV_per_atom": 49, "magnetic_order": "none"}, "notes_on_the_results": {"notes": ["By Löwdin's projections, Al's p orbital along the axis of Vzz holds 1.08 electrons, and the two across it 1.15 each on average. These counts move charge from anions to cations, so they compare only between sites with like neighbours, and to about 0.03 electron. In our tests an imbalance of under 0.2 electron followed the gradient poorly.", "At Sc1, Sc2, Mg1, Mg2 and Mg3, a coarser mesh of k-points may change the gradient by up to a quarter, or by 0.04 × 10²¹ V/m² where it is small.", "Where the asymmetry is near 1, Vzz's sign and axis say little."]}, "run_times": {"this_property": ["r²SCAN single point with electric field gradients, 2 runs (8 atoms): 13 s (1,152 k-points) and 22 s (2,400 k-points) on 16 vCPUs (AMD EPYC).", "r²SCAN single point (8 atoms, 504 k-points): 21 s on 4 vCPUs (AMD EPYC).", "Together these used 11 vCPU-minutes."]}}